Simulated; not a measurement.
{"step": "N2H4* → NH2NH* + H*", "face": "Ru(0001)", "about": "Part of a network of reactions for the thermal atomic layer deposition of Ru on itself. The slab was cut from the crystal at rev-vdW-DF2's lattice (a = 2.711, c = 4.276 Å), and is 6.4 Å thick, with its lowest 50% of atoms held. In rev-vdW-DF2's tests of this slab with Cl, CO and an adatom, a finer k-mesh than the energies' moved an energy of adsorption by up to 0.01 eV (0.5%), a wider cell (where the site was the same) by 0.01 eV (0.6%), and more held layers by 0.07 eV (3.3%), where the percentages are of those energies' mean size.", "method": "Plane-wave PAW DFT in our DFT code. rev-vdW-DF2 made the structures and vibrations, from starts that learned potentials proposed, and r²SCAN+rVV10, optB88-vdW and RPBE are single points on those structures. optB88-vdW is close kin to rev-vdW-DF2, so their agreement shows little, and RPBE has no dispersion, so it binds large fragments too weakly. A star marks what is adsorbed. Each fragment is alone in its cell on a clean face, where a film that grows is crowded and rough. Energies are electronic, with no zero-point energy unless they say so. The slab is Ru64, with its lowest 32 atoms held, in a cell of 1.02 nm² by 22.5 Å, with a dipole correction. Its k-mesh is 2×2 shifted for structures and 3×3 shifted for energies, which are extrapolated from a Gaussian smearing of 0.2 eV. Each energy had a search for lower electronic states. rev-vdW-DF2's also tested for a magnet, and the other methods have spin only where it found one. Wavenumbers are with the slab held still, so by the reduced mass the stretch of a bond to one of its atoms is too low, by up to about half where that atom is much the lighter. Reactants and products are each at their lowest found, and apart, from runs that aren't among those timed here. Free molecules and solids were relaxed in rev-vdW-DF2 too, in cells and meshes of their own, and each method has one cutoff for them and the slab. Atoms count as bonded within 1.22 times the sum of their covalent radii plus 0.1 Å, and hollows of different stacking aren't told apart.", "search": "The learned potential PET-MAD began 18 scans and 40 guesses with the bonds half made, and refined the lowest, which it also tried at 24 other places. Another learned potential climbed from 32 copies of the lowest tops. DFT tried 3 of the lowest paths, and a lower one may exist. Moves between sites and conformers are taken to be faster than the step. One calculator jumped between all these structures, which is the likely cause of any warning on its trajectory's energy.", "known_errors": ["Against 15 barriers of small molecules on Ru, Rh, Ir and NiAl, derived from measurements (three are those of functionals that match molecular beams, one of them RPBE), the mean absolute error was 0.41 eV (46% of the mean size) in rev-vdW-DF2, 0.50 (55%) in r²SCAN+rVV10, 0.35 (39%) in optB88-vdW and 0.16 (18%) in RPBE. On average rev-vdW-DF2 put the 7 from the gas 0.56 eV (77%) too low, the 5 splittings on the surface 0.29 eV (31%) too low and the 3 recombinations 0.28 eV (22%) too high. In rev-vdW-DF2, 29 differences between them of over 0.2 eV (0.87 on average) were 58% off, and 86% had the right sign. So rev-vdW-DF2 missed our pass mark (0.2 eV and 25%, with differences under 50% off and 85% right in sign). RPBE met it. Trends between faces are barely tested. No measured case had a halogen, a precursor or a large ligand, or was on Mo or a silicide.", "A random 162 steps were searched again on PET-MAD alone, about three times as hard and from another seed. In rev-vdW-DF2 its top was over 0.1 eV lower (about 14% of a typical barrier) in 24, and that much higher in 11. Only 10 of the lower ones were converged saddles that lead to the products, and those were at most 0.5 eV lower.", "As a test of the program alone, VASP made r²SCAN+rVV10 single points on the same structures for 1099 steps of smaller fragments without spin. Its barriers differed from our DFT code's by a mean 0.004 eV (0.6% of their mean size), and by at most 0.03."], "outcome": "The top is a saddle that was converged on DFT's forces, with a negative curvature along its mode. DFT relaxations from its two sides gave the structures before and after it. Those could stop at 0.05 eV/Å, so either may be a shelf and no true minimum.", "top_above_the_reactants_eV": {"rev-vdW-DF2": 0.86, "r²SCAN+rVV10": 0.93, "optB88-vdW": 0.9, "RPBE": 0.92, "range": "0.07 eV, 8% of their mean size (0.07 eV without RPBE)"}, "top_above_the_free_molecule_eV": {"rev-vdW-DF2": -0.87, "r²SCAN+rVV10": -0.98, "optB88-vdW": -0.78, "RPBE": 0.13, "range": "1.11 eV, 161% of their mean size (0.20 eV without RPBE)", "signs": "differ, but only by RPBE's"}, "reaction_energy_eV": {"rev-vdW-DF2": -0.74, "r²SCAN+rVV10": -0.81, "optB88-vdW": -0.68, "RPBE": -0.61, "range": "0.20 eV, 28% of their mean size (0.13 eV without RPBE)", "signs": "agree"}, "rates": {"about": "By transition-state theory, at kT/h over the highest in free energy of the top and the two sides, with no tunnelling, diffusion or count of equivalent paths. Where two fragments meet, a constant is per site, and is to be multiplied by both coverages. The adsorbate's atoms vibrate harmonically on a rigid slab, with imaginary modes and those under 50 cm⁻¹ raised to that, which understates the entropy of what is loosely bound.", "°C": [200, 300, 400], "forward": {"rev-vdW-DF2_zero_point_change_to_the_top_eV": -0.26, "rev-vdW-DF2_prefactor_over_the_top_at_300_°C_per_s": "8.0e+12", "log10_rate_constant_per_s": {"rev-vdW-DF2": [6.3, 7.6, 8.4], "r²SCAN+rVV10": [5.6, 7.0, 7.9], "optB88-vdW": [5.9, 7.2, 8.2], "RPBE": [5.7, 7.1, 8.0], "range": [0.7, 0.6, 0.5], "range_without_RPBE": [0.7, 0.6, 0.5]}}, "backward": {"rev-vdW-DF2_zero_point_change_to_the_top_eV": -0.11, "rev-vdW-DF2_prefactor_over_the_top_at_300_°C_per_s": "4.5e+13", "log10_rate_constant_per_s": {"rev-vdW-DF2": [-2.4, 0.5, 2.6], "r²SCAN+rVV10": [-3.9, -0.7, 1.5], "optB88-vdW": [-2.2, 0.7, 2.7], "RPBE": [-1.6, 1.1, 3.1], "range": [2.3, 1.8, 1.6], "range_without_RPBE": [1.7, 1.4, 1.2]}}, "from_the_gas": {"about": "Of an ideal gas that is trapped at every collision, and then either leaves or takes this step, on 15 sites a nm².", "collisions_per_site_and_s_at_10_Pa": [14000.0, 13000.0, 12000.0], "log10_chance_per_collision": {"rev-vdW-DF2": [0.0, 0.0, 0.0], "r²SCAN+rVV10": [0.0, 0.0, 0.0], "optB88-vdW": [0.0, 0.0, 0.0], "RPBE": [-3.8, -3.7, -3.6], "range": [3.8, 3.7, 3.6], "range_without_RPBE": [0.0, 0.0, 0.0]}}}, "in_rev-vdW-DF2": {"apart": {"N2H4*": "N to 1 Ru (×2)", "H*": "H to 3 Ru", "NH2NH*": "N to 2 Ru; N to 1 Ru"}, "along_the_path": {"before": {"eV_against_the_top_on_the_structures_mesh": -0.87, "parting_N1–H2_Å": 1.03, "bonded": "N to 1 Ru (×2)"}, "top": {"eV_against_the_top_on_the_structures_mesh": 0.0, "parting_N1–H2_Å": 1.53, "bonded": "N to 1 Ru (×2); H to 1 Ru"}, "after": {"eV_against_the_top_on_the_structures_mesh": -1.46, "parting_N1–H2_Å": 2.55, "bonded": "N to 2 Ru; H to 3 Ru; N to 1 Ru"}}, "at_the_top": {"bonds_to_the_slab_Å": {"N1–Ru(s)": [2.08], "H2–Ru(s)": [1.85], "N4–Ru(s)": [2.2]}, "own_bonds_Å": {"N1–H3": 1.03, "N1–N4": 1.44, "N4–H5": 1.03, "N4–H6": 1.03}, "bader_charge_e": -0.17, "bader_charges_e": {"N1": -0.66, "H2": 0.05, "H3": 0.37, "N4": -0.68, "H5": 0.38, "H6": 0.38}, "work_function_eV": {"clean": 5.3, "with_it": 4.29}, "d_band_centre_of_the_bonded_atoms_when_clean_eV": -1.46, "largest_move_of_a_slab_atom_Å": 0.07, "wavenumbers_cm-1": "1205i 115 190 210 360 382 447 491 575 882 1034 1042 1181 1276 1543 3265 3326 3348", "structure_Å": "N1 0.00 0.00 1.99; H2 -1.05 0.92 1.38; H3 0.42 0.37 2.85; N4 -0.46 -1.36 2.12; H5 0.26 -1.95 2.57; H6 -1.34 -1.41 2.67; Ru(s) 0.66 0.29 0.03; Ru(s) -2.13 0.34 0.00; Ru(s) -0.70 -2.02 0.04"}}, "notes": ["No barrier was sought between the gas and its adsorbed state."], "run_times": ["a search for a fragment's poses with the learned potential PET-MAD (70 atoms): 143 s on 16 vCPUs (AMD EPYC).", "a search for a step's saddles with the learned potential PET-MAD (70 atoms): 1,416 s on 16 vCPUs (AMD EPYC).", "rev-vdW-DF2 search for a saddle and its ends in our DFT code, with the learned potential PET-MAD choosing the steps, 2 runs (70 atoms): 461 to 665 s each on 16 vCPUs (AMD EPYC).", "rev-vdW-DF2 relaxation of a slab in our DFT code (64 atoms): 29 s on 16 vCPUs (AMD EPYC).", "rev-vdW-DF2 single point on a slab in our DFT code, with a search for lower electronic states, 3 runs (64 to 70 atoms): 16 to 310 s each on 16 vCPUs (AMD EPYC).", "r²SCAN+rVV10 single point on a slab in our DFT code, with a search for lower electronic states, 2 runs (64 to 70 atoms): 130 to 162 s each on 16 vCPUs (AMD EPYC).", "optB88-vdW single point on a slab in our DFT code, with a search for lower electronic states, 2 runs (64 to 70 atoms): 32 to 50 s each on 16 vCPUs (AMD EPYC).", "RPBE single point on a slab in our DFT code, with a search for lower electronic states, 2 runs (64 to 70 atoms): 24 to 52 s each on 16 vCPUs (AMD EPYC).", "searches for saddles and their ends with a learned potential, and not DFT (70 atoms): 17 s on one shared H100.", "rev-vdW-DF2 force constants of an adsorbate by finite differences in our DFT code (70 atoms): 498 s on 16 vCPUs (AMD EPYC)."]}